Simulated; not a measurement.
{"formula": "Nd3Si2S8Br", "space_group": "C2/c", "property": "band gap", "method": {"name": "HSE06, without phonons or spin–orbit coupling", "program": "our DFT code", "known_error": "In our tests on six semiconductors with 4f electrons in the core, HSE06's gap was narrower than the measured one, mostly an edge of absorption, by 0.35 eV on average and by up to 0.6."}, "notes": ["Real 4f levels can lie within the gap, and absorb light below it.", "Coordinates of k are in the reciprocal axes of the conventional cell.", "The remaining notes are on the crystal's structure and ground state.", "Nd is calculated as trivalent, with its 4f electrons held in the core, so their moment and levels are left out. Its PAW file is pslibrary's, regenerated with an added f projector that was set by agreement with VASP."], "values": {"band_gap_eV": 3.66, "gap_type": "direct", "valence_top_at": "Γ", "conduction_bottom_at": "Γ", "least_direct_gap_eV": 3.66}, "structure": {"cell": {"a": 15.751, "b": 7.724, "c": 10.954, "beta": 97.38}, "sites": [["Nd", "4e", 0, 0.1098, 0.25], ["Nd", "8f", 0.1959, 0.3782, 0.6844], ["Si", "8f", 0.1599, 0.0343, 0.0299], ["S", "8f", 0.0666, 0.1566, 0.5485], ["S", "8f", 0.1454, 0.2485, 0.1446], ["S", "8f", 0.1483, 0.0944, 0.8403], ["S", "8f", 0.2165, 0.4289, 0.4151], ["Br", "4e", 0, 0.5053, 0.25]], "relaxed_in": "r²SCAN", "starting_structure": "a measured one from the Crystallography Open Database"}, "ground_state": {"method": "r²SCAN", "program": "our DFT code", "energy_above_hull_meV_per_atom": 0, "band_gap_eV": 3.1, "magnetic_order_without_4f_moments": "none"}, "notes_on_the_results": {"notes": ["The conduction bands are as low at a point near k = (0.17, 0, 0.44), to within 0.01 eV."]}, "run_times": {"this_property": ["Our DFT code, HSE06 single point with band energies (28 atoms, 15 k-points, bands at 7 k-points): 4.8 min on 32 vCPUs (AMD EPYC)."]}}